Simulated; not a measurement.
{"formula": "Sr2CdNpO6", "space_group": "P2_1/c", "property": "effective masses", "method": {"name": "r²SCAN without spin–orbit coupling or phonons, as the bare bands' conductivity masses, averaged over each edge's carriers at 300 K", "program": "The DFT code and BoltzTraP2 26.3.1"}, "notes": ["A carrier's mass is the harmonic mean over directions.", "The distance to the next band is the least at one k-point, among the states within 0.1 eV of the edge.", "The moments are held in their order, which a real crystal may have lost at 300 K. Another order, even of nearly the same energy, can halve or double a heavy mass.", "Values are capped at 50 mₑ. A heavier mass is only rough, and the interpolation's noise can make it far too light.", "In reality an actinide's 5f bands are much changed by spin–orbit coupling and by correlation, which are left out, so the figures for any edge that is made of them are only a rough guide.", "Coordinates of k are in the reciprocal axes of the conventional cell.", "The remaining notes are on the crystal's structure and ground state.", "A partly filled 5f shell has several states in r²SCAN, and a calculation can end in one that is up to 0.1 eV per atom above the lowest, with another gap and another ranking of the magnetic orders.", "The ground state's moments on neptunium are the spins alone, without the orbital moments that spin–orbit coupling brings. The real moments on neptunium, and their order, may be quite different, or they may vanish.", "r²SCAN puts the filled 5f levels of neptunium too high and the empty ones too low, so the real gap may be much wider than r²SCAN's, as it was by 1.5 to 2 eV in our tests of three dioxides.", "With spin–orbit coupling a gap in r²SCAN is usually too narrow, so it needn't be nearer the real one than the gap without.", "r²SCAN can choose the wrong magnetic order, or give one to a crystal that really has none."], "caution": "Some of these results are doubtful; see the notes after them.", "structure": {"cell": {"a": 5.882, "b": 6.033, "c": 10.189, "beta": 124.94}, "sites": [["Sr", "4e", 0.2359, 0.0487, 0.7479], ["Cd", "2a", 0, 0, 0], ["Np", "2d", 0.5, 0, 0.5], ["O", "4e", 0.1708, 0.1899, 0.4542], ["O", "4e", 0.2572, 0.7198, 0.4445], ["O", "4e", 0.3606, 0.0365, 0.2637]], "relaxed_in": "r²SCAN", "starting_structure": "a calculated one from the Alexandria database"}, "values": {"electron_mass_mₑ": 8.3, "electron_masses_by_direction_mₑ": {"along b": 6.8, "at 3° from a": 7.1, "at 3° from the normal to the ab plane": 13}, "electron_density_of_states_mass_mₑ": 7.3, "effective_density_of_conduction_states_at_300_K_per_cm3": 4.9e+20, "conduction_bottom_at": "zone-boundary point k = (0, 0.5, 0.5)", "distance_to_the_next_conduction_band_of_its_spin_eV": 0.01, "hole_mass_mₑ": "over 50", "hole_masses_by_direction_mₑ": {"along a": "over 50", "normal to the ab plane": "over 50", "along b": "over 50"}, "hole_density_of_states_mass_mₑ": 37, "effective_density_of_valence_states_at_300_K_per_cm3": 5.7e+21, "valence_top_at": "zone-boundary point k = (0, 0.5, 0.5)", "distance_to_the_next_valence_band_of_its_spin_eV": 0.39}, "ground_state": {"method": "r²SCAN", "program": "dft", "energy_above_hull_meV_per_atom": 0, "magnetic_order": "antiferromagnetic"}, "notes_on_the_results": {"notes": ["Holes, whose edge lies at the zone-boundary point k = (0, 0.5, 0.5): 1500 mₑ along a, 5500 normal to the ab plane and 19000 along b, with a harmonic mean of 3400. Their density-of-states mass, with all bands and valleys, is 37.1 mₑ. At the edge's own wavevector, the next band of its spin lies 0.39 eV lower. Among the states within 0.1 eV of the edge, that vertical distance is no smaller.", "The gap of these bands, 2.25 eV, is well under HSE06's, 3.80, so their edges may be other states than the real ones, or have other shapes."], "on_the_method": {"known_error": "We have no test on magnets or on bands as narrow as its electrons' and holes', whose masses depend strongly on the functional, and whose real carriers often hop as small polarons."}}, "run_times": {"this_property": ["r²SCAN single point with band energies, 4 runs (20 atoms, 140 k-points, spin-polarised): from 2.0 min (bands at 101 k-points) to 4.8 min (bands at 295 k-points) on 16 vCPUs (Intel Xeon), summing to 13 min.", "BoltzTraP2, band interpolation and Boltzmann transport (20 atoms, 20 bands, 360 irreducible k-points): 4 s on 4 vCPUs (AMD EPYC).", "Together these used 3.3 vCPU-hours."]}}